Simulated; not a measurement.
{"formula": "In3Te2Se2", "space_group": "C2/m", "property": "Bader charges", "method": {"name": "r²SCAN+rVV10, with Bader's analysis of the density", "program": "our DFT code", "known_error": "In our tests on over 100 crystals, our DFT code's and VASP's mean charges of an element differed by 0.01 e in the median, and by about 0.3 e at most, in perchlorates, where our DFT code's match a calculation with all the electrons."}, "notes": ["A Bader charge is not an oxidation state: in a salt it's usually smaller, and in an alloy it also counts how the atoms share the space.", "Our own script averages the atoms' charges, and gives any maximum of the density on a bond between two like atoms of a non-metal or metalloid to those atoms.", "Electrons between the atoms, as in an electride, count as an atom's unless the density has a maximum there.", "The values leave out spin–orbit coupling."], "structure": {"cell": {"a": 13.467, "b": 4.095, "c": 7.117, "beta": 97.86}, "sites": [["In", "2a", 0, 0, 0], ["In", "4i", 0.2607, 0, 0.758], ["Te", "4i", 0.1176, 0, 0.386], ["Se", "4i", 0.3695, 0, 0.1149]], "relaxed_in": "r²SCAN+rVV10", "starting_structure": "a calculated one from the Alexandria database"}, "values": {"mean_charges_e": {"In": 0.96, "Te": -0.57, "Se": -0.87}, "mean_basin_volumes_Å3": {"In": 19.3, "Te": 38.1, "Se": 30.2}}, "ground_state": {"method": "r²SCAN+rVV10", "program": "our DFT code", "energy_above_hull_meV_per_atom": 34, "magnetic_order": "none"}, "run_times": {"this_property": ["Our DFT code, r²SCAN+rVV10 single point with Bader charges (7 atoms, 432 k-points): 12 s on 16 vCPUs (AMD EPYC)."]}}